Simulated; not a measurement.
{"material": "amorphous SiO₂/largely crystalline HfO₂ with an oxide layer of 50% Ga and 50% Sn", "family": "dipole layers between amorphous silica and largely crystalline hafnia", "design": {"dopant": "Sn", "codopant": "Ga", "share": 50}, "added_cations_1e14_per_cm2": {"Ga": 3.63, "Sn": 3.63}, "method": "Learned potentials made this structure. NEP89 quenched the two films, and PET-MAD relaxed them, and then, with every mass set to 25 u, melted the middle of the stack at 5000 K, held it at 3200 K for 4.5 ps, cooled it to 1400 K in 9 ps and then to 100 K, and relaxed it. r²SCAN at 500 eV (PAW, Γ point, dipole correction) then relaxed it for up to 12 steps, towards 0.12 eV/Å. Atoms tagged 0 stayed where the potentials put them, and those tagged 2 moved as one body. The undoped stacks' and crystalline oxides' values were calculated beforehand in the DFT code, with the same PAW files. A threshold shift is the vacuum step of a blank, which is the same stack with a layer of HfO₂, less this stack's.", "check_against_measurements": "This method missed its check: for six elements, differences between mean shifts were 0.32 V off, where 0.25 was allowed and predicting no change gives 0.44. That supports a large change's direction, and not its size. The other quantities are unchecked. No measured shift was compared for Ga. No measured shift was compared for Sn.", "limits": "There is no silicon channel, gate metal or fixed charge, and the layer was put at the interface by hand. The potentials have no explicit long-range electrostatics. PET-MAD's energies favour large dipoles more than r²SCAN's do, so it probably exaggerates differences between layers. The slab's free faces can set its gap. The melt's height is fixed by an assumed volume for each oxide, which the added thickness mostly repeats.", "note": "This is one small glass. Its step scatters from glass to glass by 0.6 to 1.2 V, depending on the layer, so only the mean of many is a prediction. A state's shares are as the DFT code divides it among the atoms, and another division would give other shares.", "zero_of_the_shifts": "The blank only adds HfO₂ to HfO₂, which should shift nothing, yet its vacuum step lies 0.26 ± 0.05 V from that of the stack with no layer, for an unknown cause. So the zero of these shifts is unsure by about that much, and those from the blank were mostly more negative than the measured ones.", "threshold_shift_of_all_cells_V": {"mean": 0.035, "standard_error": 0.071, "cells": 122, "mean_from_the_stack_with_no_layer": 0.296}, "r2SCAN": {"vacuum_step_hafnia_less_silica_eV": -1.669, "slab_gap_eV": 2.856, "highest_filled_state_shares": {"Si": 0.01, "O": 0.95, "Hf": 0.03, "Sn": 0.01, "Ga": 0.0}, "lowest_empty_state_shares": {"Si": 0.03, "O": 0.57, "Hf": 0.02, "Sn": 0.28, "Ga": 0.09}, "threshold_shift_V": -0.163, "largest_force_left_eV_per_angstrom": 0.108, "dopants": {"Ga": {"effective_coordination_number": 4.59, "oxygen_bond_angstrom": 1.893, "share_of_its_oxygens_on_Si": 0.4, "share_of_its_oxygens_on_Hf": 0.47}, "Sn": {"effective_coordination_number": 4.86, "oxygen_bond_angstrom": 2.03, "share_of_its_oxygens_on_Si": 0.41, "share_of_its_oxygens_on_Hf": 0.41}}, "Si_O_Si_bridges": 42, "oxygens_on_one_Si": 12, "O_O_bonds": 0}, "structure_from_the_learned_potentials": {"cell_angstrom": [10.5, 10.5, 29.0], "elements": "Si O O O O Si O Si O O O O O O O O Si O O O O Si Si O Si Si Si Si O O O O O O O O O Si O O O Si Si O O O Si O Si Si Si Si O O Si O O O O O O O Si Si O O Si Si O Si O O Hf O O O Hf O O Hf O Hf Hf Hf O O O Hf Hf Hf O O O O O O O O O O O Hf O Hf Hf O O O Hf Hf O Hf O Hf O O O O O Hf Hf O O O O O Hf O O O O Hf Hf O Hf O O O O O O O Hf Hf Sn O Ga Sn O Sn O O O O Sn Ga O O Ga O O O O Ga O O", "tags": "1111100110011010000000000111011101111111110010011001101101101011000000012121111111212112121212121221222211211111112122222122211122122111222212221111111111111111111111", "positions_angstrom": [[2.686, 0.258, 11.188], [6.308, 4.42, 11.633], [7.537, 9.757, 12.89], [1.947, 6.71, 12.543], [4.1, 0.114, 10.429], [8.188, 0.898, 6.867], [1.486, 5.811, 5.218], [5.151, 6.49, 14.703], [2.009, 4.318, 12.336], [5.612, 6.841, 7.214], [10.018, 4.666, 8.477], [8.172, 3.302, 9.994], [10.252, 5.767, 13.557], [2.063, 1.444, 7.838], [8.701, 9.369, 10.468], [3.98, 1.221, 5.889], [5.26, 0.381, 6.46], [0.76, 6.857, 7.533], [5.217, 0.581, 8.06], [10.128, 4.132, 5.971], [8.543, 2.496, 7.193], [6.962, 6.324, 8.013], [1.515, 7.2, 6.127], [6.756, 0.891, 6.055], [4.861, 9.972, 9.169], [2.284, 5.611, 11.371], [9.458, 2.425, 10.477], [9.376, 2.23, 13.445], [9.312, 0.175, 5.892], [0.621, 2.435, 13.474], [8.679, 5.499, 11.294], [5.78, 5.041, 15.213], [3.102, 7.544, 6.341], [10.207, 10.114, 12.559], [5.863, 7.97, 14.909], [2.432, 1.834, 11.583], [6.236, 9.381, 9.767], [1.359, 2.921, 12.032], [1.593, 10.417, 10.035], [10.149, 1.499, 9.323], [6.716, 5.5, 9.387], [4.886, 4.862, 12.254], [1.259, 4.335, 5.931], [4.125, 8.691, 8.475], [1.538, 5.716, 9.898], [7.865, 5.227, 7.147], [2.407, 1.551, 6.208], [9.213, 7.772, 12.382], [8.928, 6.248, 12.724], [0.943, 5.465, 8.354], [9.067, 4.085, 7.226], [7.728, 9.18, 9.197], [3.865, 5.319, 11.059], [0.387, 9.993, 7.757], [8.902, 9.312, 12.086], [5.578, 0.924, 14.722], [1.448, 0.438, 5.512], [8.984, 1.786, 11.923], [3.538, 2.276, 15.684], [7.754, 7.709, 8.446], [0.23, 3.3, 10.964], [8.077, 10.421, 8.212], [7.485, 4.691, 10.565], [1.11, 6.558, 14.019], [0.643, 8.482, 5.574], [5.111, 9.277, 6.135], [0.287, 9.986, 6.134], [4.492, 8.036, 7.019], [2.027, 2.975, 5.474], [0.948, 0.635, 8.758], [1.867, 4.512, 7.434], [1.574, 5.797, 15.423], [8.471, 9.675, 22.244], [8.625, 4.211, 18.213], [4.59, 9.668, 23.73], [6.13, 6.208, 20.007], [9.954, 0.808, 19.614], [0.857, 2.388, 16.619], [5.958, 2.653, 19.905], [2.251, 6.138, 17.29], [2.907, 0.995, 18.387], [4.862, 7.795, 19.692], [0.636, 0.913, 23.341], [2.201, 9.484, 18.434], [7.356, 0.926, 21.96], [9.096, 6.121, 20.004], [3.503, 7.749, 18.121], [5.887, 0.921, 23.354], [7.549, 6.096, 18.378], [3.228, 6.159, 22.25], [3.485, 9.583, 20.069], [1.781, 9.661, 23.768], [6.108, 7.69, 17.939], [4.59, 6.162, 23.731], [3.567, 6.169, 20.161], [1.782, 6.158, 23.768], [8.466, 9.599, 16.083], [7.035, 6.174, 23.782], [1.785, 2.66, 23.767], [1.039, 7.627, 18.285], [4.64, 4.418, 21.766], [0.638, 7.911, 23.345], [4.636, 0.916, 21.769], [0.637, 4.411, 23.344], [2.142, 2.932, 18.236], [8.682, 3.631, 13.754], [4.593, 2.67, 23.723], [3.963, 6.746, 15.822], [7.154, 2.745, 18.277], [10.076, 8.054, 19.646], [0.682, 2.476, 19.539], [4.634, 1.032, 19.601], [6.145, 4.538, 18.131], [9.987, 4.207, 19.622], [9.883, 0.925, 21.757], [3.414, 2.855, 20.032], [9.887, 7.92, 21.761], [4.64, 7.91, 21.772], [9.84, 9.674, 23.715], [5.887, 4.421, 23.356], [8.473, 6.174, 22.25], [0.33, 10.416, 17.849], [7.358, 7.922, 21.964], [7.036, 2.672, 23.776], [7.033, 9.672, 23.773], [8.613, 7.945, 18.31], [4.776, 4.535, 19.637], [6.011, 9.818, 16.599], [2.109, 0.911, 21.953], [9.842, 6.169, 23.723], [8.696, 2.551, 20.105], [8.471, 2.675, 22.245], [3.226, 9.662, 22.251], [8.677, 9.704, 20.053], [7.425, 9.526, 18.111], [0.943, 8.078, 14.499], [9.885, 4.423, 21.76], [2.114, 7.91, 21.96], [7.358, 4.428, 21.965], [2.11, 4.41, 21.954], [5.418, 1.593, 17.734], [9.844, 2.671, 23.717], [5.889, 7.918, 23.358], [3.226, 2.662, 22.246], [5.328, 2.982, 14.888], [0.792, 9.683, 20.038], [1.134, 9.572, 13.537], [9.929, 0.509, 16.216], [4.82, 6.222, 13.161], [7.879, 4.778, 15.172], [7.658, 6.101, 13.69], [3.439, 9.702, 16.592], [7.051, 3.029, 16.008], [5.913, 9.844, 19.432], [6.954, 9.798, 14.744], [4.556, 0.641, 16.37], [0.99, 4.805, 18.385], [8.183, 6.106, 16.503], [1.783, 1.959, 15.109], [8.977, 1.238, 14.638], [1.127, 0.249, 15.031], [8.456, 0.985, 17.979], [4.523, 3.562, 13.194], [4.748, 8.28, 16.632], [2.602, 9.904, 12.527], [3.428, 4.53, 17.902]]}, "structure_after_r2SCAN": {"cell_angstrom": [10.5, 10.5, 29.0], "elements": "Si O O O O Si O Si O O O O O O O O Si O O O O Si Si O Si Si Si Si O O O O O O O O O Si O O O Si Si O O O Si O Si Si Si Si O O Si O O O O O O O Si Si O O Si Si O Si O O Hf O O O Hf O O Hf O Hf Hf Hf O O O Hf Hf Hf O O O O O O O O O O O Hf O Hf Hf O O O Hf Hf O Hf O Hf O O O O O Hf Hf O O O O O Hf O O O O Hf Hf O Hf O O O O O O O Hf Hf Sn O Ga Sn O Sn O O O O Sn Ga O O Ga O O O O Ga O O", "tags": "1111100110011010000000000111011101111111110010011001101101101011000000012121111111212112121212121221222211211111112122222122211122122111222212221111111111111111111111", "positions_angstrom": [[2.688, 0.211, 11.161], [6.338, 4.254, 11.518], [7.596, 9.572, 12.687], [2.028, 6.635, 12.443], [4.102, 0.14, 10.406], [8.188, 0.898, 6.867], [1.486, 5.811, 5.218], [5.176, 6.349, 14.431], [2.005, 4.249, 12.279], [5.612, 6.841, 7.214], [10.018, 4.666, 8.477], [8.161, 3.248, 9.862], [10.3, 5.624, 13.381], [2.063, 1.444, 7.838], [8.796, 9.325, 10.354], [3.98, 1.221, 5.889], [5.26, 0.381, 6.46], [0.76, 6.857, 7.533], [5.217, 0.581, 8.06], [10.128, 4.132, 5.971], [8.543, 2.496, 7.193], [6.962, 6.324, 8.013], [1.515, 7.2, 6.127], [6.756, 0.891, 6.055], [4.861, 9.972, 9.169], [2.317, 5.517, 11.287], [9.437, 2.387, 10.371], [9.339, 2.103, 13.267], [9.312, 0.175, 5.892], [0.562, 2.36, 13.36], [8.706, 5.423, 11.138], [5.809, 4.897, 14.925], [3.102, 7.544, 6.341], [10.271, 10.025, 12.48], [5.876, 7.832, 14.635], [2.402, 1.765, 11.588], [6.246, 9.388, 9.769], [1.323, 2.874, 11.953], [1.58, 10.393, 10.023], [10.148, 1.498, 9.229], [6.678, 5.486, 9.361], [4.887, 4.69, 12.05], [1.259, 4.335, 5.931], [4.125, 8.691, 8.475], [1.522, 5.705, 9.875], [7.865, 5.227, 7.147], [2.407, 1.551, 6.208], [9.383, 7.667, 12.198], [9.001, 6.168, 12.552], [0.943, 5.465, 8.354], [9.067, 4.085, 7.226], [7.728, 9.175, 9.17], [3.846, 5.114, 10.867], [0.387, 9.993, 7.757], [9.007, 9.202, 11.947], [5.597, 0.764, 14.424], [1.448, 0.438, 5.512], [8.968, 1.641, 11.751], [3.537, 2.104, 15.421], [7.754, 7.709, 8.446], [0.194, 3.264, 10.897], [8.077, 10.421, 8.212], [7.491, 4.622, 10.462], [1.154, 6.401, 13.878], [0.643, 8.482, 5.574], [5.111, 9.277, 6.135], [0.287, 9.986, 6.134], [4.492, 8.036, 7.019], [2.027, 2.975, 5.474], [0.948, 0.635, 8.758], [1.867, 4.512, 7.434], [1.636, 5.569, 15.22], [8.541, 9.472, 21.92], [8.703, 4.014, 17.888], [4.66, 9.465, 23.406], [6.193, 6.024, 19.7], [10.031, 0.619, 19.314], [0.849, 2.216, 16.401], [6.027, 2.452, 19.589], [2.339, 5.947, 17.052], [2.955, 0.79, 18.082], [4.936, 7.612, 19.381], [0.706, 0.71, 23.017], [2.258, 9.296, 18.138], [7.426, 0.723, 21.636], [9.167, 5.923, 19.69], [3.577, 7.58, 17.828], [5.957, 0.718, 23.03], [7.631, 5.907, 18.09], [3.298, 5.956, 21.926], [3.554, 9.387, 19.757], [1.851, 9.458, 23.444], [6.186, 7.514, 17.626], [4.66, 5.959, 23.407], [3.62, 5.972, 19.824], [1.852, 5.955, 23.444], [8.513, 9.392, 15.798], [7.105, 5.971, 23.458], [1.855, 2.456, 23.443], [1.118, 7.422, 18.016], [4.71, 4.215, 21.442], [0.708, 7.708, 23.021], [4.706, 0.713, 21.445], [0.707, 4.208, 23.02], [2.213, 2.739, 17.95], [8.626, 3.507, 13.492], [4.663, 2.467, 23.399], [3.997, 6.574, 15.555], [7.207, 2.566, 17.948], [10.15, 7.868, 19.334], [0.748, 2.274, 19.241], [4.701, 0.837, 19.283], [6.223, 4.362, 17.831], [10.052, 4.002, 19.307], [9.953, 0.722, 21.433], [3.48, 2.657, 19.718], [9.957, 7.716, 21.437], [4.71, 7.707, 21.448], [9.91, 9.471, 23.391], [5.957, 4.218, 23.032], [8.543, 5.971, 21.925], [0.351, 10.161, 17.571], [7.428, 7.719, 21.64], [7.106, 2.469, 23.452], [7.103, 9.469, 23.449], [8.687, 7.748, 18.007], [4.846, 4.337, 19.319], [6.051, 9.68, 16.335], [2.179, 0.708, 21.629], [9.912, 5.966, 23.398], [8.76, 2.351, 19.785], [8.541, 2.472, 21.921], [3.296, 9.459, 21.927], [8.737, 9.52, 19.724], [7.502, 9.324, 17.813], [0.966, 7.904, 14.407], [9.955, 4.22, 21.436], [2.184, 7.706, 21.636], [7.428, 4.225, 21.641], [2.18, 4.207, 21.63], [5.433, 1.445, 17.42], [9.914, 2.468, 23.393], [5.959, 7.715, 23.034], [3.296, 2.459, 21.922], [5.345, 2.809, 14.633], [0.868, 9.494, 19.756], [1.188, 9.371, 13.41], [9.933, 0.349, 15.977], [4.834, 6.084, 12.897], [7.876, 4.654, 14.909], [7.714, 6.054, 13.491], [3.476, 9.513, 16.279], [7.059, 2.873, 15.728], [5.978, 9.665, 19.118], [6.974, 9.657, 14.503], [4.567, 0.468, 16.075], [1.089, 4.61, 18.139], [8.272, 5.951, 16.228], [1.774, 1.81, 14.885], [8.927, 1.12, 14.456], [1.136, 0.102, 14.841], [8.529, 0.814, 17.647], [4.492, 3.403, 12.983], [4.801, 8.12, 16.341], [2.66, 9.781, 12.449], [3.517, 4.318, 17.59]]}, "run_times": ["melt and quench of 2 cells with the learned potential PET-MAD, 64 runs (166 atoms): 2,485 to 5,979 s each on 4 vCPUs (AMD EPYC, Intel Xeon).", "r²SCAN relaxation, 128 runs (166 atoms): 150 to 1,558 s each on 16 vCPUs (AMD EPYC, Intel Xeon).", "HSE06 single point, 4 runs (166 atoms): 434 to 637 s each on 16 vCPUs (AMD EPYC)."]}